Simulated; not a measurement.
{"compound": "Nd(iPr-guan)3", "formula": "C27H60N9Nd", "g_per_mol": 655.1, "ligands_with_charges_guessed_from_their_bond_lengths": {"iPr-guan": "CC(C)N=C(N(C)C)[N-]C(C)C, bound by 2 N"}, "crystal": "The start is a measured structure (at 112 K, Cwik et al., 2019, doi:10.1039/c8dt04317e; COD 7048298). As it's used here, it's in C2/c and is made of molecules, with 4 C27H60N9Nd in a primitive cell.", "method": "Plane-wave PAW DFT in VASP 6.6.1, at 520 eV, without spin–orbit coupling. rev-vdW-DF2 relaxed the crystal, with its cell and in its starting symmetry unless a mode at Γ proved clearly unstable, and the free molecule. r²SCAN-D4, r²SCAN+rVV10 and, in all but the dearest crystals, PBE0-D4 are single points on those structures. The compound is taken to stay this crystal and to evaporate whole: melting, other crystal forms, the loss of a ligand and decomposition weren't calculated, so a value doesn't show that it can be sublimed. Each molecule is in a cube that keeps it over 9 Å from its images, with a dipole correction. The crystal's k-mesh is 2×2×1 for its energies, in a primitive cell of 11.3×11.3×28.7 Å, and repeats over at least 10.5 Å for its relaxation. PBE0's exact exchange is cut off at 7 Å in both phases. No larger or smaller molecule was tried in the vapour. Its vibrations weren't calculated, so it has no vapour pressure, and the crystal's stability is untested.", "known_errors": ["In a check against measurements, rev-vdW-DF2 met our marks for enthalpies and temperatures, but missed our mark for changes between like compounds. They're mostly halides, carbonyls, cyclopentadienyls and β-diketonates, with no amide or alkoxide. Some vibrations, single points and gases' shapes were redone after its first scores.", "On 69 measured crystals the enthalpy's mean error was 13% in rev-vdW-DF2, 13% in r²SCAN-D4, 19% in r²SCAN+rVV10 and 11% in PBE0-D4, with biases of +8%, +3%, +17% and +3%. Part of that is the measurements', as two of one compound differ by 13% on average, in the 39 that have several. In rev-vdW-DF2 the change between 92 like pairs was off by 14 kJ/mol (81% of its mean size), with the right sign in 40 of the 53 changes of 10 kJ/mol or more.", "On 29, the kelvins at which a measured pressure is reached were off by 8%, 12%, 8% and 12%, in that order of methods, and the pressures by a mean 1.0, 1.6, 1.0 and 1.7 powers of ten. For the 16 metal-organics, hypothetical packings included, log10 of the calculated pressure over the measured one averaged +1.2, +1.9, +0.1 and +2.4, and 9 M(acac)3's entropies of sublimation were 12 to 20% too high, which r²SCAN+rVV10's high enthalpies offset.", "Hypothetical packings were off by 24% in 25 enthalpies and 15% in 6 temperatures, in rev-vdW-DF2. The worst temperature, ZrBr4's, was off by -44%.", "A second DFT program, our DFT code, repeated 44 early crystals' static energies on the same structures. It differed by a mean 1.5% in r²SCAN+rVV10, but was always lower in rev-vdW-DF2: by 4 to 7% for compounds with carbon, and by up to 18% for halides.", "In small crystals, 680 eV (six tested) or finer grids (five) moved the static energies by 0.6% at most. Another 3 Å on the least vacuum and the mesh's least repeat (eleven) moved them by up to 0.3%, or 2% in SbI3. A larger cell for the vibrations moved six crystals' entropies by up to 1.6%, and their lowest optical modes by up to 7%, but in 39 whose first cell had forces of over 0.04 eV/Å it moved the entropy by up to 6%, and in 17 of those a low mode by 10 to 58%. ", "For a random 30 early molecules of over 35 atoms, a longer search of the gas's shapes, from another seed, gained at most 0.6 kJ/mol (0.3% of the static energy). "], "spin": {"net_unpaired_electrons": "0", "about": "No other spin of the crystal's own molecule was calculated. The 4f shell of Nd is held in the core, and isn't counted."}, "sublimation": [{"change": "Nd(iPr-guan)3, crystal → Nd(iPr-guan)3, gas", "static_energy_kJ_per_mol": {"rev-vdW-DF2": 152.6, "r²SCAN-D4": 133.1, "r²SCAN+rVV10": 160.8, "PBE0-D4": 120.8, "range": "40.0 kJ/mol, 28% of their mean size"}, "enthalpy_at_298_K_kJ_per_mol_guessed_as_2RT_less": {"rev-vdW-DF2": 147.6, "r²SCAN-D4": 128.1, "r²SCAN+rVV10": 155.8, "PBE0-D4": 115.9, "range": "39.9 kJ/mol, 29% of their mean size"}}], "parts_of_the_first_static_energy_kJ_per_mol": {"parting_the_rigid_molecules_in_rev-vdW-DF2": 165.9, "their_relaxing_in_the_gas_in_rev-vdW-DF2": -13.3, "the_D4_term_of_r²SCAN-D4": 102.1, "the_D4_term_of_PBE0-D4": 156.9}, "in_rev-vdW-DF2": {"mean_bonds_Å": {"measured": {"Nd–N": 2.468}, "relaxed_crystal": {"Nd–N": 2.489}, "gas": {"Nd–N": 2.485}}, "crystal": {"density_g_per_cm3": 1.281, "short_contacts_between_molecules_Å": {"H···H": 2.22, "C···H": 2.79, "C···C": 3.54}, "space_group": "C2/c", "hall_symbol": "-C 2yc", "cell_Å_and_degrees": [18.726, 12.644, 28.742, 90.0, 93.016, 90.0], "fractional_sites": "Nd 0.3328 0.9499 0.3721; N 0.4076 0.6373 0.4124; N 0.1393 0.9753 0.2848; N 0.4329 0.2248 0.4358; N 0.3203 0.7774 0.4115; N 0.4180 0.7968 0.3683; N 0.2055 0.9971 0.3577; N 0.2668 0.9505 0.2941; N 0.4154 0.1047 0.3717; N 0.3596 0.0698 0.4388; C 0.8990 0.0993 0.4592; C 0.9308 0.0597 0.3794; C 0.1321 0.0167 0.2379; C 0.0735 0.9388 0.3036; C 0.5066 0.2548 0.4309; C 0.3940 0.2901 0.4672; C 0.7324 0.1426 0.3819; C 0.7014 0.2805 0.4403; C 0.5328 0.8803 0.3903; C 0.5141 0.7828 0.3139; C 0.1992 0.1820 0.3834; C 0.1272 0.0418 0.4213; C 0.3004 0.7778 0.2627; C 0.3210 0.9464 0.2184; C 0.3763 0.1978 0.3000; C 0.5049 0.1403 0.3145; C 0.4020 0.9499 0.5016; C 0.2974 0.0702 0.5125; C 0.7606 0.2096 0.4234; C 0.4954 0.7868 0.3650; C 0.1580 0.0777 0.3756; C 0.2721 0.8891 0.2513; C 0.4375 0.1805 0.3369; C 0.3689 0.0581 0.4895; C 0.3818 0.7364 0.3973; C 0.2039 0.9751 0.3117; C 0.4032 0.1332 0.4156; H 0.3857 0.6656 0.4818; H 0.4499 0.5638 0.4730; H 0.8568 0.0382 0.4611; H 0.8926 0.9923 0.3766; H 0.4841 0.5274 0.3898; H 0.4330 0.5962 0.3449; H 0.1145 0.9552 0.2123; H 0.1830 0.0502 0.2277; H 0.0917 0.0809 0.2362; H 0.0339 0.0033 0.3067; H 0.5848 0.4033 0.3381; H 0.5485 0.3778 0.2803; H 0.5116 0.3334 0.4142; H 0.5336 0.1959 0.4100; H 0.5350 0.2586 0.4656; H 0.4164 0.2864 0.5036; H 0.3377 0.2657 0.4664; H 0.3962 0.3736 0.4559; H 0.7126 0.1946 0.3531; H 0.6878 0.0915 0.3917; H 0.7746 0.0913 0.3687; H 0.6565 0.2329 0.4519; H 0.2218 0.8299 0.4697; H 0.1819 0.8337 0.4120; H 0.5114 0.9561 0.3765; H 0.5910 0.8792 0.3861; H 0.5235 0.8775 0.4278; H 0.4869 0.7163 0.2955; H 0.5722 0.7740 0.3105; H 0.4969 0.8562 0.2958; H 0.2460 0.1690 0.4076; H 0.6651 0.7433 0.3982; H 0.2183 0.2119 0.3502; H 0.0972 0.9672 0.4169; H 0.1707 0.0286 0.4480; H 0.5911 0.6025 0.4345; H 0.3525 0.7816 0.2826; H 0.3073 0.7318 0.2306; H 0.7628 0.2346 0.2840; H 0.3016 0.0270 0.2105; H 0.3244 0.9031 0.1853; H 0.3756 0.9532 0.2346; H 0.3595 0.1223 0.2836; H 0.3922 0.2522 0.2723; H 0.3295 0.2320 0.3162; H 0.4938 0.0640 0.2968; H 0.5492 0.1274 0.3407; H 0.5232 0.1963 0.2883; H 0.3671 0.8859 0.4874; H 0.4094 0.9401 0.5397; H 0.4546 0.9417 0.4865; H 0.2719 0.1467 0.5037; H 0.3045 0.0642 0.5508; H 0.2604 0.0069 0.5003; H 0.7761 0.1546 0.4522; H 0.5150 0.7135 0.3824; H 0.1130 0.0938 0.3500; H 0.2190 0.8792 0.2333; H 0.4495 0.2584 0.3531; H 0.4062 0.1188 0.5041"}, "gas": {"Nd(iPr-guan)3": {"search": "The learned potential OrbMol-v2 relaxed 40 shaken starts, with any groups turned, and no other isomer tried. DFT relaxed the shape that it has in the crystal's start, and the potential's lowest. They ended within 0.3 kJ/mol.", "ligand_atoms_at_bonding_distance": "Nd has 6 N", "dipole_D": 0.03, "structure_Å": "Nd 0.000 0.000 0.000; N -0.338 2.789 3.277; N 3.467 -2.552 -0.314; N -3.130 -0.237 -2.963; N -0.444 0.568 2.378; N 0.099 2.284 0.973; N 1.156 -2.189 0.215; N 2.390 -0.420 -0.536; N -0.946 0.455 -2.252; N -2.255 -0.698 -0.778; C 0.619 3.855 3.475; C -1.415 2.711 4.239; C 4.364 -2.487 -1.447; C 3.799 -3.520 0.709; C -3.887 -1.451 -3.180; C -3.480 0.892 -3.796; C 1.208 -0.747 3.634; C -1.269 -1.128 3.941; C -1.550 3.566 -0.321; C 0.899 4.181 -0.354; C -0.115 -3.693 -1.255; C 0.027 -4.111 1.231; C 3.620 1.113 0.938; C 3.768 1.317 -1.574; C 0.636 -0.611 -3.801; C 0.242 1.883 -3.848; C -3.800 0.370 0.805; C -3.668 -2.143 0.604; C -0.181 -0.091 3.658; C -0.247 3.622 0.491; C 0.765 -3.583 -0.001; C 3.625 0.352 -0.396; C -0.393 0.513 -3.606; C -3.569 -0.814 -0.146; C -0.228 1.883 2.213; C 2.341 -1.723 -0.212; C -2.113 -0.160 -2.001; H 1.417 3.778 2.724; H 1.078 3.770 4.480; H 0.158 4.859 3.402; H -1.979 3.664 4.255; H -1.052 2.520 5.268; H -2.105 1.906 3.955; H 5.392 -2.191 -1.159; H 3.981 -1.764 -2.178; H 4.426 -3.478 -1.937; H 3.782 -4.560 0.329; H 3.086 -3.437 1.539; H 4.816 -3.323 1.101; H -4.966 -1.321 -2.967; H -3.495 -2.249 -2.536; H -3.790 -1.775 -4.234; H -3.314 0.693 -4.873; H -2.884 1.765 -3.504; H -4.551 1.142 -3.664; H 1.278 -1.467 2.801; H 1.411 -1.281 4.578; H 1.990 0.017 3.495; H -1.092 -1.636 4.902; H -2.265 -0.660 3.970; H -1.277 -1.894 3.148; H -1.447 2.861 -1.164; H -1.809 4.560 -0.725; H -2.382 3.225 0.314; H 1.833 4.233 0.228; H 0.662 5.190 -0.727; H 1.079 3.530 -1.225; H -1.004 -3.047 -1.158; H -0.451 -4.731 -1.414; H 0.448 -3.372 -2.146; H 0.658 -4.044 2.131; H -0.883 -3.515 1.411; H -0.275 -5.161 1.093; H 2.737 1.772 1.001; H 4.527 1.731 1.046; H 3.583 0.406 1.781; H 3.783 0.775 -2.533; H 4.694 1.909 -1.492; H 2.918 2.018 -1.595; H 1.092 -0.562 -4.804; H 0.154 -1.595 -3.689; H 1.438 -0.532 -3.047; H -0.495 2.691 -3.720; H 0.664 1.951 -4.864; H 1.060 2.054 -3.129; H -3.001 0.413 1.566; H -4.771 0.282 1.320; H -3.792 1.318 0.244; H -3.514 -2.995 -0.076; H -4.652 -2.254 1.087; H -2.896 -2.193 1.390; H -0.177 0.643 4.484; H -0.423 4.311 1.337; H 1.653 -4.218 -0.172; H 4.506 -0.315 -0.385; H -1.186 0.359 -4.361; H -4.373 -0.781 -0.903"}}}, "run_times": ["r²SCAN single point on a molecule, to choose its spin, in VASP (97 atoms): 84 s on 32 vCPUs (AMD EPYC).", "rev-vdW-DF2 relaxation of a crystal and its cell in VASP (388 atoms): 3,481 s on 32 vCPUs (AMD EPYC).", "single points on a crystal, up to r²SCAN+rVV10, in VASP (388 atoms): 3,151 s on 32 vCPUs (AMD EPYC).", "single points on a crystal, up to PBE0, in VASP (388 atoms): 37,127 s on 32 vCPUs (Intel Xeon).", "rev-vdW-DF2 single point on a molecule in its crystal's shape, in VASP (97 atoms): 180 s on 32 vCPUs (AMD EPYC).", "a search of a molecule's shapes, with the learned potential OrbMol-v2 (97 atoms): 703 s on 8 vCPUs (AMD EPYC).", "rev-vdW-DF2 relaxation of a molecule in VASP, 2 runs (97 atoms): 1,682 to 2,246 s each on 32 vCPUs (AMD EPYC).", "single points on a molecule, up to r²SCAN+rVV10, in VASP (97 atoms): 762 s on 32 vCPUs (AMD EPYC).", "single points on a molecule, up to PBE0, in VASP (97 atoms): 1,749 s on 32 vCPUs (AMD EPYC)."]}